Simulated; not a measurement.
{"formula": "Y3InP", "space_group": "Pnma", "property": "plasma frequency and Fermi velocity", "method": {"name": "r²SCAN+rVV10", "program": "The DFT code and BoltzTraP2 26.3.1", "known_error": "In our tests on 28 metals, its plasma frequencies missed the measured ones by 13% in the median and were mostly too high, most of all in the magnets Fe and FeSn, at 1.7 and 2.6 times the measured."}, "notes": ["BoltzTraP2 interpolated the bands from 204 irreducible k-points. The sums over the Fermi surface are at 300 K, without spin–orbit coupling. The plasma frequency is Drude's, unscreened. All electrons are taken to have one mean free path λ, which isn't calculated. Correlations that make electrons heavier are left out.", "These are the figures of the magnetic order that is given, and can change much with that order.", "The remaining notes are on the crystal's structure and ground state.", "r²SCAN+rVV10 can give a metal moments that are too large, or that the real one lacks, and can choose the wrong order."], "caution": "The crystal's structure or ground state is in some doubt; see the notes after the results.", "values": {"plasma_frequency_eV": 2.35, "rms_fermi_velocity_1e5_m_per_s": 3.16, "resistivity_times_mean_free_path_1e-16_ohm_m2": 31.1, "lowest_plasma_frequency_eV": 0.85, "highest_plasma_frequency_eV": 3.78, "resistivity_times_mean_free_path_along_best_axis_1e-16_ohm_m2": 12.7, "resistivity_times_mean_free_path_along_worst_axis_1e-16_ohm_m2": 182, "spin_polarisation_of_current_percent": 15}, "structure": {"cell": {"a": 8.991, "b": 3.993, "c": 14.954}, "sites": [["Y", "4c", 0.0296, 0.25, 0.1108], ["Y", "4c", 0.1646, 0.25, 0.5108], ["Y", "4c", 0.2966, 0.25, 0.7843], ["In", "4c", 0.4248, 0.25, 0.1723], ["P", "4c", 0.1604, 0.25, 0.9441]], "relaxed_in": "r²SCAN+rVV10", "starting_structure": "a calculated one from the Alexandria database"}, "ground_state": {"method": "r²SCAN+rVV10", "program": "dft", "energy_above_hull_meV_per_atom": 20, "magnetic_order": "ferromagnetic", "kind_of_order_is_decided_in_this_method": false}, "notes_on_the_results": {"notes": ["The plasma frequency is 3.78 eV along b, 1.27 along a and 0.85 along c, with a root mean square of 2.35.", "The resistivity times λ is 12.7 × 10⁻¹⁶ Ω m² along b, 80.5 along a and 182 along c, with a harmonic mean of 31.1.", "The mean plasma frequency is 1.78 eV for the majority spin and 1.54 eV for the minority spin, which add in squares. In these sums the two spins have 0.30 and 0.27 states per eV and atom, with root-mean-square velocities of 3.31 and 2.99 × 10⁵ m/s. With one relaxation time, the current's spin polarisation is 15%, in favour of the majority spin.", "The remaining notes are on the crystal's structure and ground state.", "The magnetic order is undecided, since a rougher run with opposed spins, which are slight within the atomic spheres, ended near or below parallel spins and wasn't followed up."]}, "run_times": {"this_property": ["r²SCAN+rVV10 single point with band energies, 5 runs (20 atoms, 180 k-points, spin-polarised): from 66 s (bands at 40 k-points) to 2.3 min (bands at 320 k-points) on 16 vCPUs (AMD EPYC), summing to 9.2 min.", "BoltzTraP2, band interpolation and Boltzmann transport, 3 runs (20 atoms): from 3 s (22 bands, 40 irreducible k-points) to 6 s (26 bands, 204 irreducible k-points) on 4 vCPUs (AMD EPYC), summing to 14 s.", "Together these used 2.5 vCPU-hours."]}}